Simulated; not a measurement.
{"material": "Mo₀.₇₅W₀.₂₅Se₂ on MoTeSe", "family": "stacked monolayers of transition-metal dichalcogenides", "design": {"first": "MoTeSe", "second": "Mo0.75W0.25Se2"}, "what": "The band offsets of one monolayer on another. The barrier for an electron is the second sheet's conduction edge less the first's, and for a hole the first's valence edge less the second's. Where a sheet's two faces are of different elements, the one named last faces the other sheet. A polar sheet's free structure may be given either way up. No sheet's stability was tested. Structures are Cartesian, in Å.", "method": "Each free sheet is relaxed in r²SCAN+rVV10 within its structure type, after a rough relaxation in PBEsol. Its band edges against the vacuum are HSE06's, with r²SCAN's shift by spin–orbit coupling. A slightly strained common cell, relaxed in r²SCAN+rVV10, adds the dipole that joining makes. It stands for a twisted or incommensurate stack, on which the spacing and binding depend. The sheets' mixing of states and screening of each other are left out, as are excitons, and an alloy is one ordered cell. All is in VASP, without spin polarisation.", "check_against_measurements": {"summary": "Five measured barriers for electrons, all between dichalcogenides of Mo, W or Pt, were missed by 0.07 eV on average, and the difference between two that share a sheet by 0.13 eV, against 0.29 for predicting no change. Three are differences of excitons' energies that neglect their binding, so are probably too small (Baranowski 2017, Catanzaro 2023, Zhao 2024), one is converted from a valence offset (Li 2021, with Goryca 2019's gaps), and the only one from tunnelling spectra was missed by 0.26 eV (Zhang 2025). No polar sheet, no sheet of Zr, Hf or Pd, and no gap or binding energy was checked.", "properties": {"barrier for electrons": {"bar": "missed, with only five measured junctions and four independent changes, where it asks for six of each (their error in a change was 0.13 eV, against 0.29 for predicting none)", "least_change_taken_as_resolved": "0.3 eV"}}, "failed": {"barrier for holes": "an error in a change of 1.12 eV, against a bar of 0.35 and 1.07 for predicting no change, mostly through three doubtful measurements among nine"}}, "caution": "Some of these results are doubtful; see the notes after them.", "first": {"name": "MoTeSe", "formula": "MoTeSe", "structure_type": "trigonal prisms, like MoS₂", "edges_against_the_facing_vacuum_eV": {"r2SCAN": {"valence": -5.721, "conduction": -4.343}, "HSE06": {"valence": -5.924, "conduction": -4.208}, "HSE06_with_spin_orbit_shift": {"valence": -5.808, "conduction": -4.215}}, "edges_in_this_cell's_zone": ["K", "K"], "gap_eV": 1.592, "least_direct_gap_eV": 1.592, "vacuum_rise_from_far_to_facing_side_eV": 0.82, "before_relaxing": {"symbols": ["Se", "Mo", "Te"], "cell": [[3.3536, 0.0, 0.0], [-1.6768, 2.904303, 0.0], [0.0, 0.0, 17.613473]], "positions": [[-0.0, 1.936202, 7.0], [0.0, 0.0, 8.674731], [-0.0, 1.936202, 10.613473]]}, "relaxed": {"symbols": ["Se", "Mo", "Te"], "cell": [[3.423682, 0.0, 0.0], [-1.711841, 2.964995, 0.0], [0.0, 0.0, 17.458476]], "positions": [[-0.0, 1.976664, 7.0], [-0.0, 0.0, 8.606471], [-0.0, 1.976664, 10.458476]]}}, "second": {"name": "Mo0.75W0.25Se2", "formula": "Mo3WSe8", "structure_type": "trigonal prisms, with the metals ordered in a 2×2 cell", "edges_against_the_facing_vacuum_eV": {"r2SCAN": {"valence": -5.492, "conduction": -3.923}, "HSE06": {"valence": -5.688, "conduction": -3.773}, "HSE06_with_spin_orbit_shift": {"valence": -5.556, "conduction": -3.78}}, "edges_in_this_cell's_zone": ["K", "K"], "gap_eV": 1.776, "least_direct_gap_eV": 1.776, "vacuum_rise_from_far_to_facing_side_eV": -0.0, "before_relaxing": {"symbols": ["Se", "Mo", "Se", "Se", "Mo", "Se", "Se", "Mo", "Se", "Se", "W", "Se"], "cell": [[6.7072, 0.0, 0.0], [-3.3536, 5.808606, 0.0], [0.0, 0.0, 17.349461]], "positions": [[-0.0, 1.936202, 7.0], [0.0, 0.0, 8.674731], [-0.0, 1.936202, 10.349461], [-1.6768, 4.840505, 7.0], [-1.6768, 2.904303, 8.674731], [-1.6768, 4.840505, 10.349461], [3.3536, 1.936202, 7.0], [3.3536, 0.0, 8.674731], [3.3536, 1.936202, 10.349461], [1.6768, 4.840505, 7.0], [1.6768, 2.904303, 8.674731], [1.6768, 4.840505, 10.349461]]}, "relaxed": {"symbols": ["Se", "Mo", "Se", "Se", "Mo", "Se", "Se", "Mo", "Se", "Se", "W", "Se"], "cell": [[6.615529, 0.0, 0.0], [-3.307764, 5.729216, 0.0], [0.0, 0.0, 17.323961]], "positions": [[0.001049, 1.910344, 7.00189], [-3.303195, 5.726578, 8.661981], [0.001049, 1.910344, 10.322072], [-1.653882, 4.774347, 7.0], [-1.653882, 2.869885, 8.661981], [-1.653882, 4.774347, 10.323961], [3.306716, 1.910344, 7.00189], [-0.00457, 5.726578, 8.661981], [3.306716, 1.910344, 10.322072], [1.653882, 4.773136, 7.00189], [1.653882, 2.864608, 8.661981], [1.653882, 4.773136, 10.322072]]}}, "alignment": "type II, with electrons in MoTeSe and holes in Mo₀.₇₅W₀.₂₅Se₂, 1.37 eV apart", "barriers_from_first_into_second_eV": {"electron": 0.407, "hole": -0.223}, "stack": {"principal_strains": [[-0.008, -0.008], [0.0082, 0.0082]], "spacing_A": 3.525, "rigid_binding_meV_per_A2": 17.37, "rise_of_second_sheet_by_the_dipole_eV": -0.028, "before_relaxing": {"symbols": ["Se", "Mo", "Te", "Se", "Mo", "Te", "Se", "Mo", "Te", "Se", "Mo", "Te", "Se", "Mo", "Te", "Se", "Mo", "Te", "Se", "Mo", "Te", "Se", "Mo", "Te", "Se", "Mo", "Te", "Se", "Mo", "Te", "Se", "Mo", "Te", "Se", "Mo", "Te", "Se", "Mo", "Te", "Se", "Mo", "Te", "Se", "Mo", "Te", "Se", "Mo", "Te", "Se", "Mo", "Te", "Se", "Mo", "Te", "Se", "Mo", "Te", "Se", "Mo", "Te", "Se", "Mo", "Te", "Se", "Mo", "Te", "Se", "Mo", "Te", "Se", "Mo", "Te", "Se", "Mo", "Te", "Se", "Mo", "Te", "Se", "Mo", "Te", "Se", "Mo", "Se", "Se", "Mo", "Se", "Se", "Mo", "Se", "Se", "W", "Se", "Se", "Mo", "Se", "Se", "Mo", "Se", "Se", "Mo", "Se", "Se", "W", "Se", "Se", "Mo", "Se", "Se", "Mo", "Se", "Se", "Mo", "Se", "Se", "W", "Se", "Se", "Mo", "Se", "Se", "Mo", "Se", "Se", "Mo", "Se", "Se", "W", "Se", "Se", "Mo", "Se", "Se", "Mo", "Se", "Se", "Mo", "Se", "Se", "W", "Se", "Se", "Mo", "Se", "Se", "Mo", "Se", "Se", "Mo", "Se", "Se", "W", "Se", "Se", "Mo", "Se", "Se", "Mo", "Se", "Se", "Mo", "Se", "Se", "W", "Se"], "cell": [[17.647091, 0.0, 0.0], [-8.823545, 15.28283, 0.0], [0.0, 0.0, 24.058437]], "positions": [[-3.921575, 13.584738, 10.458476], [-5.882363, 13.584738, 8.852005], [-3.921575, 13.584738, 7.0], [-3.921575, 10.188553, 10.458476], [-5.882363, 10.188553, 8.852005], [-3.921575, 10.188553, 7.0], [-0.980393, 11.886645, 10.458476], [-2.941181, 11.886645, 8.852005], [-0.980393, 11.886645, 7.0], [1.960789, 13.584738, 10.458476], [0.0, 13.584738, 8.852005], [1.960789, 13.584738, 7.0], [-0.980393, 8.490461, 10.458476], [-2.941182, 8.490461, 8.852005], [-0.980393, 8.490461, 7.0], [1.960789, 10.188553, 10.458476], [0.0, 10.188553, 8.852005], [1.960789, 10.188553, 7.0], [4.901971, 11.886645, 10.458476], [2.941182, 11.886645, 8.852005], [4.901971, 11.886645, 7.0], [7.843152, 13.584738, 10.458476], [5.882364, 13.584738, 8.852005], [7.843152, 13.584738, 7.0], [-0.980393, 5.094277, 10.458476], [-2.941182, 5.094277, 8.852005], [-0.980393, 5.094277, 7.0], [1.960789, 6.792369, 10.458476], [0.0, 6.792369, 8.852005], [1.960789, 6.792369, 7.0], [4.90197, 8.490461, 10.458476], [2.941182, 8.490461, 8.852005], [4.90197, 8.490461, 7.0], [7.843152, 10.188553, 10.458476], [5.882364, 10.188553, 8.852005], [7.843152, 10.188553, 7.0], [-6.862757, 11.886645, 10.458476], [8.823546, 11.886645, 8.852005], [-6.862757, 11.886645, 7.0], [1.960789, 3.396184, 10.458476], [0.0, 3.396184, 8.852005], [1.960789, 3.396184, 7.0], [4.90197, 5.094277, 10.458476], [2.941182, 5.094277, 8.852005], [4.90197, 5.094277, 7.0], [7.843152, 6.792369, 10.458476], [5.882364, 6.792369, 8.852005], [7.843152, 6.792369, 7.0], [10.784334, 8.490461, 10.458476], [8.823546, 8.490461, 8.852005], [10.784334, 8.490461, 7.0], [1.960789, 0.0, 10.458476], [0.0, 0.0, 8.852005], [1.960789, 0.0, 7.0], [4.90197, 1.698092, 10.458476], [2.941182, 1.698092, 8.852005], [4.90197, 1.698092, 7.0], [7.843152, 3.396184, 10.458476], [5.882364, 3.396184, 8.852005], [7.843152, 3.396184, 7.0], [10.784334, 5.094277, 10.458476], [8.823545, 5.094277, 8.852005], [10.784334, 5.094277, 7.0], [-3.921575, 6.792369, 10.458476], [11.764727, 6.792369, 8.852005], [-3.921575, 6.792369, 7.0], [7.843152, 0.0, 10.458476], [5.882364, 0.0, 8.852005], [7.843152, 0.0, 7.0], [10.784334, 1.698092, 10.458476], [8.823545, 1.698092, 8.852005], [10.784334, 1.698092, 7.0], [13.725516, 3.396184, 10.458476], [11.764727, 3.396184, 8.852005], [13.725516, 3.396184, 7.0], [13.725516, 0.0, 10.458476], [11.764727, 0.0, 8.852005], [13.725516, 0.0, 7.0], [-0.980393, 1.698092, 10.458476], [14.705909, 1.698092, 8.852005], [-0.980393, 1.698092, 7.0], [9.7626, 7.083431, 17.056547], [11.651076, 2.357282, 15.396456], [9.7626, 7.083431, 13.736365], [10.394052, 3.808769, 17.058437], [11.022564, 5.623126, 15.396456], [10.394052, 3.808769, 13.734476], [6.613332, 8.174369, 17.056547], [8.508517, 3.445897, 15.396456], [6.613332, 8.174369, 13.736365], [7.243186, 4.901553, 17.056547], [7.873039, 6.719784, 15.396456], [7.243186, 4.901553, 13.736365], [11.023106, 0.533646, 17.056547], [4.088037, 11.090328, 15.396456], [11.023106, 0.533646, 13.736365], [2.831013, 12.541814, 17.058437], [3.459525, 14.356172, 15.396456], [2.831013, 12.541814, 13.734476], [7.873838, 1.624585, 17.056547], [0.945478, 12.178942, 15.396456], [7.873838, 1.624585, 13.736365], [-0.319853, 13.634598, 17.056547], [9.133546, 0.17, 15.396456], [-0.319853, 13.634598, 13.736365], [3.460067, 9.266692, 17.056547], [5.348544, 4.540544, 15.396456], [3.460067, 9.266692, 13.736365], [4.09152, 5.99203, 17.058437], [4.720031, 7.806388, 15.396456], [4.09152, 5.99203, 13.734476], [0.3108, 10.35763, 17.056547], [2.205985, 5.629158, 15.396456], [0.3108, 10.35763, 13.736365], [0.940654, 7.084814, 17.056547], [1.570507, 8.903045, 15.396456], [0.940654, 7.084814, 13.736365], [4.720574, 2.716908, 17.056547], [-2.214495, 13.273589, 15.396456], [4.720574, 2.716908, 13.736365], [-3.471519, 14.725076, 17.058437], [5.980538, 1.256603, 15.396456], [-3.471519, 14.725076, 13.734476], [1.571306, 3.807846, 17.056547], [-5.357054, 14.362204, 15.396456], [1.571306, 3.807846, 13.736365], [2.20116, 0.53503, 17.056547], [2.831013, 2.353261, 15.396456], [2.20116, 0.53503, 13.736365], [-2.842465, 11.449953, 17.056547], [-0.953989, 6.723805, 15.396456], [-2.842465, 11.449953, 13.736365], [-2.211013, 8.175291, 17.058437], [-1.582501, 9.989649, 15.396456], [-2.211013, 8.175291, 13.734476], [-5.991733, 12.540892, 17.056547], [-4.096548, 7.81242, 15.396456], [-5.991733, 12.540892, 13.736365], [12.285212, 9.268076, 17.056547], [-4.732025, 11.086307, 15.396456], [12.285212, 9.268076, 13.736365], [-1.581959, 4.900169, 17.056547], [17.953608, 0.174021, 15.396456], [-1.581959, 4.900169, 13.736365], [16.696584, 1.625507, 17.058437], [-0.321995, 3.439865, 15.396456], [16.696584, 1.625507, 13.734476], [12.915864, 5.991108, 17.056547], [14.811049, 1.262636, 15.396456], [12.915864, 5.991108, 13.736365], [13.545718, 2.718291, 17.056547], [14.175572, 4.536523, 15.396456], [13.545718, 2.718291, 13.736365], [8.502093, 13.633215, 17.056547], [10.39057, 8.907067, 15.396456], [8.502093, 13.633215, 13.736365], [9.133546, 10.358553, 17.058437], [9.762057, 12.17291, 15.396456], [9.133546, 10.358553, 13.734476], [5.352826, 14.724153, 17.056547], [7.248011, 9.995681, 15.396456], [5.352826, 14.724153, 13.736365], [5.98268, 11.451337, 17.056547], [6.612533, 13.269568, 15.396456], [5.98268, 11.451337, 13.736365]]}, "relaxed": {"symbols": ["Se", "Mo", "Te", "Se", "Mo", "Te", "Se", "Mo", "Te", "Se", "Mo", "Te", "Se", "Mo", "Te", "Se", "Mo", "Te", "Se", "Mo", "Te", "Se", "Mo", "Te", "Se", "Mo", "Te", "Se", "Mo", "Te", "Se", "Mo", "Te", "Se", "Mo", "Te", "Se", "Mo", "Te", "Se", "Mo", "Te", "Se", "Mo", "Te", "Se", "Mo", "Te", "Se", "Mo", "Te", "Se", "Mo", "Te", "Se", "Mo", "Te", "Se", "Mo", "Te", "Se", "Mo", "Te", "Se", "Mo", "Te", "Se", "Mo", "Te", "Se", "Mo", "Te", "Se", "Mo", "Te", "Se", "Mo", "Te", "Se", "Mo", "Te", "Se", "Mo", "Se", "Se", "Mo", "Se", "Se", "Mo", "Se", "Se", "W", "Se", "Se", "Mo", "Se", "Se", "Mo", "Se", "Se", "Mo", "Se", "Se", "W", "Se", "Se", "Mo", "Se", "Se", "Mo", "Se", "Se", "Mo", "Se", "Se", "W", "Se", "Se", "Mo", "Se", "Se", "Mo", "Se", "Se", "Mo", "Se", "Se", "W", "Se", "Se", "Mo", "Se", "Se", "Mo", "Se", "Se", "Mo", "Se", "Se", "W", "Se", "Se", "Mo", "Se", "Se", "Mo", "Se", "Se", "Mo", "Se", "Se", "W", "Se", "Se", "Mo", "Se", "Se", "Mo", "Se", "Se", "Mo", "Se", "Se", "W", "Se"], "cell": [[17.647091, 0.0, 0.0], [-8.823545, 15.28283, 0.0], [0.0, 0.0, 24.309868]], "positions": [[-3.92232, 13.581122, 10.479959], [-5.882555, 13.583, 8.86238], [-3.921642, 13.584669, 7.000765], [-3.921021, 10.188292, 10.481727], [-5.882365, 10.187833, 8.863647], [-3.921487, 10.188507, 7.000913], [-0.980162, 11.886297, 10.482269], [-2.940958, 11.885858, 8.863535], [-0.980408, 11.886669, 7.00094], [1.958519, 13.586698, 10.480886], [-0.000528, 13.584723, 8.863607], [1.960797, 13.584693, 7.000843], [-0.977111, 8.491962, 10.480223], [-2.940229, 8.490947, 8.863451], [-0.980388, 8.490344, 7.000793], [1.960955, 10.189297, 10.481842], [0.000591, 10.188986, 8.863359], [1.960878, 10.18854, 7.000922], [4.898018, 11.88789, 10.479319], [2.940352, 11.887225, 8.863486], [4.901973, 11.886727, 7.000731], [7.838376, 13.584069, 10.474151], [5.880802, 13.584988, 8.861971], [7.843161, 13.58473, 7.000338], [-0.976248, 5.096173, 10.473605], [14.706652, 5.095562, 8.861765], [-0.980278, 5.094179, 7.00027], [1.964812, 6.791392, 10.478264], [0.001578, 6.793172, 8.862375], [1.960764, 6.792347, 7.000648], [4.901732, 8.489626, 10.481631], [2.941902, 8.490897, 8.863635], [4.901955, 8.490396, 7.000909], [7.839705, 10.187945, 10.480621], [5.88167, 10.188571, 8.863746], [7.843228, 10.188594, 7.000847], [10.781568, 11.883986, 10.478669], [8.822591, 11.885757, 8.862903], [10.784294, 11.886693, 7.000676], [1.964091, 3.393211, 10.473111], [0.000925, 3.396401, 8.860763], [1.960713, 3.396087, 7.000258], [4.904634, 5.09145, 10.479905], [2.942589, 5.094046, 8.862443], [4.901989, 5.094219, 7.000793], [7.84335, 6.791959, 10.482859], [5.882821, 6.792198, 8.864418], [7.843131, 6.792394, 7.001056], [10.7839, 8.491366, 10.481858], [8.82326, 8.490235, 8.864601], [10.784336, 8.490377, 7.000939], [1.959318, -0.004101, 10.473072], [-0.000563, -0.000793, 8.860639], [1.960799, -1.9e-05, 7.000241], [4.903252, 1.693372, 10.478039], [2.941828, 1.696693, 8.861581], [4.901893, 1.698103, 7.000636], [7.844289, 3.395546, 10.481664], [5.882911, 3.395398, 8.863681], [7.843112, 3.396097, 7.000917], [10.785336, 5.097196, 10.480954], [8.823558, 5.094488, 8.864468], [10.78446, 5.094227, 7.000882], [-3.91884, 6.795618, 10.47911], [11.765002, 6.792985, 8.864046], [-3.921545, 6.792356, 7.000725], [7.84256, -0.001142, 10.481716], [5.882415, -0.001325, 8.863064], [7.843202, -2.1e-05, 7.000918], [10.783402, 1.701284, 10.479527], [8.823018, 1.698159, 8.863816], [10.784359, 1.698123, 7.000739], [13.726673, 3.401071, 10.474558], [11.764264, 3.397352, 8.86309], [13.725554, 3.396064, 7.000377], [13.721977, 0.003257, 10.474444], [11.763354, 0.000898, 8.86249], [13.725639, 3.7e-05, 7.000339], [-0.980612, 1.698548, 10.469989], [14.70518, 1.699015, 8.861028], [-0.980397, 1.698125, 7.0], [9.761869, 7.083349, 17.306141], [11.649785, 2.356472, 15.656223], [9.761241, 7.082388, 14.000642], [10.393758, 3.808488, 17.308837], [11.021439, 5.621748, 15.655461], [10.392552, 3.80643, 13.999969], [6.613773, 8.173805, 17.306472], [8.508528, 3.446032, 15.655013], [6.614768, 8.174253, 14.000577], [7.243543, 4.902553, 17.306145], [7.872734, 6.720271, 15.654083], [7.242307, 4.903426, 14.000763], [11.022455, 0.533333, 17.306688], [4.088184, 11.090394, 15.655114], [11.023202, 0.530166, 14.003525], [2.831239, 12.542089, 17.308686], [3.459438, 14.354266, 15.656081], [2.832586, 12.53911, 13.999774], [7.874104, 1.624097, 17.306377], [0.946123, 12.178717, 15.654138], [7.874861, 1.625167, 14.001283], [-0.319322, 13.635377, 17.305857], [9.133598, 0.169897, 15.654173], [-0.31904, 13.635595, 14.00066], [3.459103, 9.266694, 17.306241], [5.347847, 4.542353, 15.655691], [3.459423, 9.26664, 14.001332], [4.091645, 5.992181, 17.3086], [4.719901, 7.806706, 15.65515], [4.089436, 5.995496, 14.001103], [0.311024, 10.356951, 17.306218], [2.205842, 5.630771, 15.656888], [0.310454, 10.356465, 14.000612], [0.940722, 7.085561, 17.306752], [1.570242, 8.903297, 15.65416], [0.936507, 7.086754, 14.004506], [4.719809, 2.716699, 17.30668], [-2.214534, 13.274371, 15.654424], [4.719834, 2.721313, 14.005203], [-3.471522, 14.725173, 17.308836], [5.980669, 1.256966, 15.655388], [-3.470308, 14.728905, 14.000786], [1.571504, 3.807185, 17.307436], [-5.355302, 14.362938, 15.656618], [1.569178, 3.810711, 14.010123], [2.201486, 0.535667, 17.307499], [2.831272, 2.354455, 15.657157], [2.20301, 0.53956, 14.01001], [-2.843385, 11.449848, 17.306308], [-0.955657, 6.724676, 15.656609], [-2.843106, 11.450953, 14.000871], [-2.210985, 8.175265, 17.309147], [-1.583049, 9.989175, 15.65431], [-2.214669, 8.174566, 14.000515], [-5.990961, 12.540698, 17.306575], [-4.096692, 7.812084, 15.655296], [-5.988398, 12.542459, 14.004388], [12.285329, 9.268637, 17.306315], [-4.73141, 11.086127, 15.654473], [12.285535, 9.268489, 14.00127], [-1.582412, 4.900344, 17.307228], [0.307078, 0.174554, 15.659037], [-1.58697, 4.898652, 14.008996], [16.696466, 1.625516, 17.309868], [-0.322894, 3.439765, 15.65908], [16.696964, 1.624867, 14.010741], [12.916542, 5.990827, 17.306311], [14.811498, 1.261638, 15.658714], [12.912892, 5.987999, 14.004267], [13.545767, 2.718884, 17.307029], [14.174286, 4.53583, 15.656693], [13.544744, 2.7146, 14.008766], [8.501516, 13.633192, 17.306716], [10.39079, 8.9071, 15.655029], [8.505766, 13.633344, 14.009419], [9.133533, 10.358586, 17.308755], [9.763468, 12.17199, 15.656577], [9.137086, 10.358036, 14.000144], [5.353061, 14.723753, 17.307222], [7.249777, 9.995447, 15.65538], [5.355913, 14.719503, 14.008442], [5.982633, 11.451937, 17.306539], [6.613414, 13.268634, 15.656593], [5.986687, 11.450196, 14.003916]]}}, "notes_on_the_results": {"warnings": ["One barrier is too near zero for this method to settle the type of alignment."]}, "run_times": ["r²SCAN+rVV10 relaxation of a free sheet in VASP, on 9×9 k-points (3 atoms): 276 s on 16 vCPUs (Intel Xeon).", "r²SCAN and HSE06 bands of a free sheet in VASP, on 18×18 k-points (3 atoms): 312 s on 16 vCPUs (Intel Xeon).", "r²SCAN bands of a free sheet with spin–orbit coupling in VASP, on 36×36 k-points (3 atoms): 416 s on 16 vCPUs (Intel Xeon).", "r²SCAN+rVV10 relaxation of a free sheet in VASP, on 5×5 k-points (12 atoms): 1,054 s on 16 vCPUs (AMD EPYC).", "r²SCAN and HSE06 bands of a free sheet in VASP, on 6×6 k-points (12 atoms): 244 s on 60 vCPUs (AMD EPYC).", "r²SCAN bands of a free sheet with spin–orbit coupling in VASP, on 6×6 k-points (12 atoms): 216 s on 60 vCPUs (AMD EPYC).", "r²SCAN+rVV10 search for the stack's spacing in VASP, on 2×2 k-points (165 atoms): 8,422 s on 60 vCPUs (Intel Xeon).", "r²SCAN+rVV10 relaxation of the stack in VASP, on 2×2 k-points (165 atoms): 8,569 s on 60 vCPUs (AMD EPYC).", "r²SCAN+rVV10 energy and dipole of the stack in VASP, on 2×2 k-points (165 atoms): 5,979 s on 60 vCPUs (Intel Xeon).", "r²SCAN+rVV10 energy and dipole of the stack's lower sheet in VASP, on 2×2 k-points (81 atoms): 3,760 s on 60 vCPUs (AMD EPYC).", "r²SCAN+rVV10 energy and dipole of the stack's upper sheet in VASP, on 2×2 k-points (84 atoms): 2,650 s on 60 vCPUs (AMD EPYC)."]}